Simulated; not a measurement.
{"formula": "WAlB4", "space_group": "Immm", "property": "relaxed structure and formation energy", "method": {"name": "r²SCAN", "program": "our DFT code", "known_error": "On alloys and other crystals with few anions or none in our tests, it missed measured formation enthalpies by 0.05 eV per atom and volumes by 1.5% on average. Its competing phases and elements may have used any of our builds. Put on one zero, their energies agreed within 0.13 meV per atom in nine of ten, but about one magnetic run in fifty ended in another state."}, "notes": ["A learned potential took the relaxation's first steps, and DFT finished it. No distortion of lower symmetry was looked for, except any that an order of spins or orbitals brings, so the crystal may be unstable against one.", "The values with spin–orbit coupling rest on a further run, with no atom moved. All the others leave it out. In our tests on six compounds, our DFT code and VASP differed by 0.01 eV per atom on average in the coupling's effect on the formation energy.", "The hull is built from a list of measured and predicted phases of these elements, in the same method. Most of those were relaxed by a learned potential and then loosely by DFT, which in a few left the potential's cell as it was.", "In our tests the cohesive energies of 22 transition metals missed by 0.4 eV per atom on average, and a compound carries its elements' errors in proportion.", "The states at the Fermi level are averaged over about 0.1 eV.", "The formation energy is relative to bcc W, fcc Al and α-rhombohedral B.", "Our list of phases has no other structure of this formula, so none was compared."], "structure": {"cell": {"a": 2.961, "b": 5.14, "c": 6.747}, "sites": [["W", "2a", 0, 0, 0], ["Al", "2c", 0.5, 0.5, 0], ["B", "8l", 0, 0.3359, 0.2436]], "relaxed_in": "r²SCAN", "before_relaxation": {"source": "a calculated one from the Open Quantum Materials Database", "space_group": "Immm", "cell": {"a": 2.972, "b": 5.173, "c": 6.759}, "sites": [["W", "2a", 0, 0, 0], ["Al", "2c", 0.5, 0.5, 0], ["B", "8l", 0, 0.3359, 0.2431]]}}, "values": {"formation_energy_eV_per_atom": -0.113, "energy_above_hull_meV_per_atom": 113, "cohesive_energy_eV_per_atom": 6.17, "band_gap_eV": 0.0, "states_at_fermi_level_per_eV_per_atom": 0.31, "unenhanced_sommerfeld_coefficient_mJ_per_K2_per_mol_of_atoms": 0.73, "density_g_per_cm3": 8.22, "volume_Å3_per_atom": 8.56, "magnetic_order": "none", "formation_energy_with_spin_orbit_eV_per_atom": -0.101, "band_gap_with_spin_orbit_eV": 0.0, "states_at_fermi_level_with_spin_orbit_per_eV_per_atom": 0.32, "dimensions_of_bonding": 3, "is_polar": false, "nearest_neighbours_Å": {"B–B": 1.69, "Al–B": 2.37, "W–B": 2.38}, "neighbours": {"W": "12 B (4 at 2.38 and 8 at 2.43 Å), 2 W at 2.96 Å and 4 Al at 2.97 Å", "Al": "12 B (8 at 2.37 and 4 at 2.44 Å), 2 Al at 2.96 Å and 4 W at 2.97 Å", "B": "3 B (1 at 1.69 and 2 at 1.73 Å), 3 Al (2 at 2.37 and 1 at 2.44 Å) and 3 W (1 at 2.38 and 2 at 2.43 Å)"}, "lowest_mixture_of_other_formulas": [{"formula": "WB3", "space_group": "R-3m", "share_of_atoms": 0.61, "formation_energy_eV_per_atom": -0.312, "structure_is_by_analogy": true}, {"formula": "Al23B50", "space_group": "P-1", "share_of_atoms": 0.305, "formation_energy_eV_per_atom": -0.065, "structure_is_from": "the Materials Project"}, {"formula": "WAl5", "space_group": "P6_322", "share_of_atoms": 0.085, "formation_energy_eV_per_atom": -0.18, "structure_is_from": "the Materials Project"}], "energy_above_that_mixture_meV_per_atom": 113}, "notes_on_the_results": {"notes": ["No lower state came from starting with parallel or opposed spins."]}, "run_times": {"relaxation_and_ground_state": ["The learned potential PET-MAD, first guess at the structure, which DFT may not use (6 atoms): 11 s on 4 vCPUs (AMD EPYC).", "Our DFT code, r²SCAN single point, 7 runs: from 7 s (6 atoms, 720 k-points, light settings) to 13 s (6 atoms, 1,728 k-points) on 4 vCPUs (Intel Xeon), summing to 68 s.", "Our DFT code, r²SCAN single point, 3 runs (12 atoms, spin-polarised, light settings): from 6 s (384 k-points) to 7 s (360 k-points) on 16 vCPUs (Intel Xeon), summing to 20 s.", "Our DFT code, r²SCAN relaxation (6 atoms, 800 k-points, 7 steps): 15 s on 4 vCPUs (Intel Xeon).", "Our DFT code, r²SCAN single point with band energies (6 atoms, 864 k-points, bands at 645 k-points): 8 s on 16 vCPUs (Intel Xeon).", "Our DFT code, r²SCAN single point with density of states (6 atoms, 360 k-points, 2,880-point k-mesh for the density of states): 10 s on 4 vCPUs (Intel Xeon).", "Our DFT code, r²SCAN+SOC single point with density of states (6 atoms, 360 k-points, 2,880-point k-mesh for the density of states): 9 s on 16 vCPUs (Intel Xeon).", "Together these used 17 vCPU-minutes."]}}